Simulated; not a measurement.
{"material": "Be on 4H-SiC(000-1)", "family": "contacts to silicon carbide", "design": {"semiconductor": "4H-SiC", "face": "(000-1)", "contact": "Be"}, "name": "Be on 4H-SiC(000-1)", "semiconductor": "4H-SiC", "semiconductor_face": "(000-1)", "contact": "Be", "contact_structure": "hcp", "contact_space_group": "P6_3/mmc", "spin": "none, so any magnetic order is left out", "terminating_element": null, "segregated_element": null, "method": "Periodic cells of alternating semiconductor and contact, each with two interfaces and its own orientation of the contact, which takes the strain. The learned potential PET-MAD chose each cell's endings and arrangement. Our DFT code then relaxed all but the semiconductor's middle in r²SCAN (PAW, 480 eV). A barrier joins r²SCAN's Fermi level to the bulk's HSE06 band edges through the electrostatic potential in that middle, with spin–orbit coupling in the valence edge. It is the named face's, and the interface energy is the mean of that face's and the opposite one's. The interface energy is against the bulk semiconductor and the strained contact, whose strain energy is the learned potential's, at the chemical potentials given, which are in the middle of any range that is left free, and against the pure element for any added atoms. That with no reservoir has each cell at the potentials that favour it least, of those that the two crystals allow. A relaxation has settled once its forces are under 0.12 eV/Å and the next step promises under 0.03 eV, or once they are under 0.35 eV/Å and two steps have gained under 0.03 eV.", "check_against_measurements": {"summary": "This method failed its comparison with measurements on such contacts. Against 8 published barriers of cleanly laid or reacted contacts on bare 6H-SiC, it was 0.39 eV off (root mean square), and 0.18 eV too high on average. Seven more, on oxygen-covered 3C-SiC, were 0.71 eV too low. Over all 15, the difference between two contacts was 0.51 eV off, which is worse than the 0.41 eV of predicting none, and had the right sign in only 12 of 23 pairs that differ by 0.2 eV or more. Most compounds, and interface energies, are unchecked. The calculated gaps are 0.11 to 0.14 eV under the measured ones in Hara's thesis (Kyoto University). So these values are this method's, and aren't known to be a real contact's.", "properties": {}}, "notes": ["on this polar face the barrier is rough, as the potential's slope in the semiconductor's middle is followed in a straight line to the face", "every interface is clean and at 0 K; the search lets the outer 3 to 4 Å of each crystal mix, which for a reactive metal can take up most or all of the contact, as that may be only 11 Å thick", "the search is short and can miss the lowest arrangement, and the barriers have no image lowering or band bending", "the k-mesh is shifted to leave out the zone's centre, so states at a band's very edge aren't sampled; a negative barrier means that the Fermi level lies in the band, and its size is rough", "VASP supplied the band edges' small steps from the k-mesh to the true extrema, and the spin–orbit shift", "the search could add or remove outer atoms, so the element that meets the contact needn't be the one that usually ends this face"], "caution": "Some of these results are doubtful; see the notes after them.", "electron_barrier_eV": 2.58, "hole_barrier_eV": 0.56, "hse06_band_gap_eV": 3.14, "interface_energy_J_per_m2": 2.05, "interface_energy_with_no_reservoir_J_per_m2": 2.2, "values_are": "means over the cells", "cells_without_a_result": 0, "barrier_standard_error_eV": 0.51, "barrier_standard_error_is": "from these cells' scatter", "chemical_potentials_against_the_elements_eV": {"Si": -0.36, "C": -0.36, "Be": 0.0}, "cells": [{"contact_face": "(0001)", "contact_strains_percent": [2.7, 2.7], "area_angstrom2": 32.8, "formula": "C40Be62Si36", "electron_barrier_eV": 1.55, "hole_barrier_eV": 1.58, "interface_energy_J_per_m2": 2.01, "rough_electron_barrier_at_the_opposite_face_eV": 0.98, "k_mesh": [6, 6, 1], "largest_force_eV_per_angstrom": 0.07, "relaxation_settled": true, "thickest_mixed_layer_angstrom": 0.0, "contact_atoms": 62, "contact_atoms_over_3.6_angstrom_from_the_semiconductors": 39, "structure_from_the_learned_potential": {"lattice_angstrom": [[6.152, 0.0, 0.0], [3.076, 5.327, 0.0], [3.06, 1.766, 39.782]], "species": ["Be", "Be", "Be", "Be", "Be", "Be", "Be", "Be", "Be", "Be", "Be", "Be", "C", "C", "C", "Be", "C", "Be", "Be", "Si", "Si", "Si", "Si", "C", "C", "C", "C", "Si", "Si", "Si", "Si", "C", "C", "C", "C", "Si", "Si", "Si", "Si", "C", "C", "C", "C", "Si", "Si", "Si", "Si", "C", "C", "C", "C", "Si", "Si", "Si", "Si", "C", "C", "C", "C", "Si", "Si", "Si", "Si", "C", "C", "C", "C", "Si", "Si", "Si", "Si", "C", "C", "C", "C", "Si", "Si", "Si", "Si", "C", "C", "C", "C", "Si", "Si", "Si", "Si", "C", "C", "C", "C", "Be", "Be", "Be", "Be", "Be", "Be", "Be", "Be", "Be", "Be", "Be", "Be", "Be", "Be", "Be", "Be", "Be", "Be", "Be", "Be", "Be", "Be", "Be", "Be", "Be", "Be", "Be", "Be", "Be", "Be", "Be", "Be", "Be", "Be", "Be", "Be", "Be", "Be", "Be", "Be", "Be", "Be", "Be", "Be", "Be", "Be", "Be"], "cartesian_positions_angstrom": [[2.66, 1.307, -15.343], [7.495, 5.034, -15.344], [5.231, 4.316, -15.344], [3.079, 3.553, -15.236], [4.849, 1.977, -15.185], [6.98, 2.804, -15.183], [0.478, 0.55, -15.185], [6.158, 5.324, -13.795], [6.153, 1.778, -13.134], [8.123, 4.189, -13.127], [4.181, 4.192, -13.126], [3.078, 2.268, -13.12], [7.636, 2.64, -12.324], [4.664, 2.632, -12.324], [6.158, 0.058, -12.323], [6.147, 3.584, -12.211], [3.077, 0.007, -12.157], [1.563, 0.878, -12.208], [4.597, 0.871, -12.204], [4.597, 2.674, -10.415], [1.555, 2.678, -10.416], [3.081, 5.309, -10.414], [6.154, 5.33, -10.321], [4.625, 0.894, -9.769], [1.531, 0.897, -9.768], [6.151, 3.544, -9.768], [3.077, 3.553, -9.775], [3.076, 3.554, -7.874], [1.533, 0.894, -7.864], [6.151, 3.548, -7.864], [4.62, 0.893, -7.864], [7.69, 4.441, -7.256], [3.076, 1.778, -7.257], [4.613, 4.442, -7.256], [6.152, 1.778, -7.245], [3.076, 1.778, -5.353], [4.613, 4.441, -5.352], [6.151, 1.778, -5.346], [7.689, 4.441, -5.352], [4.612, 0.889, -4.724], [6.151, 3.554, -4.724], [1.538, 0.889, -4.724], [3.075, 3.553, -4.725], [4.614, 0.888, -2.832], [6.152, 3.552, -2.832], [1.538, 0.888, -2.832], [3.076, 3.552, -2.832], [0.0, 0.0, -2.209], [7.69, 2.664, -2.209], [6.152, 5.327, -2.209], [4.614, 2.664, -2.209], [0.0, 0.0, -0.315], [7.69, 2.664, -0.315], [6.152, 5.327, -0.315], [4.614, 2.664, -0.315], [4.614, 0.888, 0.315], [6.152, 3.552, 0.315], [1.538, 0.888, 0.315], [3.076, 3.552, 0.315], [4.614, 0.888, 2.203], [6.152, 3.552, 2.203], [1.538, 0.888, 2.203], [3.076, 3.552, 2.203], [3.076, 1.776, 2.826], [4.614, 4.44, 2.826], [6.152, 1.776, 2.826], [7.69, 4.44, 2.826], [3.075, 1.774, 4.719], [4.614, 4.439, 4.72], [6.151, 1.775, 4.727], [7.688, 4.44, 4.72], [4.609, 0.885, 5.357], [6.151, 3.555, 5.357], [1.541, 0.884, 5.357], [3.075, 3.551, 5.344], [3.074, 3.55, 7.226], [4.607, 0.884, 7.247], [6.153, 3.555, 7.248], [1.542, 0.881, 7.248], [4.614, 2.664, 7.852], [6.148, -0.001, 7.852], [1.538, 2.658, 7.853], [3.075, -0.003, 7.925], [4.592, 2.681, 9.733], [1.566, 2.669, 9.734], [3.07, 5.296, 9.734], [3.078, -0.004, 9.864], [3.076, 3.549, 10.334], [6.161, 3.481, 10.422], [1.476, 0.911, 10.422], [4.669, 0.928, 10.423], [6.15, 1.775, 11.573], [3.074, 3.547, 12.029], [1.882, 0.556, 12.103], [6.264, 4.007, 12.104], [4.157, 0.752, 12.104], [6.146, 5.32, 13.748], [3.446, 2.258, 13.764], [4.0, 4.514, 13.765], [7.921, 3.864, 13.764], [5.643, 2.933, 13.825], [1.256, 1.621, 13.828], [5.387, 0.746, 13.83], [2.184, 2.54, 15.58], [4.38, 3.276, 15.579], [6.582, 4.053, 15.574], [1.756, 0.244, 15.575], [8.795, 4.808, 15.58], [3.944, 1.001, 15.575], [6.145, 1.767, 15.594], [7.901, 3.797, 17.368], [3.948, 4.555, 17.368], [6.143, 5.318, 17.359], [1.312, 1.513, 17.362], [5.263, 0.749, 17.362], [3.505, 2.273, 17.367], [5.702, 3.036, 17.361], [2.187, 2.526, 19.146], [4.384, 3.286, 19.146], [6.581, 4.048, 19.145], [1.748, 0.244, 19.145], [8.779, 4.81, 19.146], [3.945, 1.003, 19.145], [6.142, 1.765, 19.141], [7.897, 3.796, 20.934], [3.944, 4.555, 20.934], [6.139, 5.316, 20.927], [1.306, 1.509, 20.922], [5.259, 0.751, 20.922], [3.502, 2.272, 20.934], [5.701, 3.034, 20.922], [2.188, 2.528, 22.724], [4.377, 3.288, 22.723], [6.605, 4.062, 22.72], [1.742, 0.211, 22.72], [8.775, 4.805, 22.724], [3.914, 1.02, 22.719], [6.14, 1.765, 22.686]]}, "structure_relaxed_in_r2scan": {"lattice_angstrom": [[6.152, 0.0, 0.0], [3.076, 5.327, 0.0], [3.067, 1.751, 39.827]], "species": ["Be", "Be", "Be", "Be", "Be", "Be", "Be", "Be", "Be", "Be", "Be", "Be", "C", "C", "C", "Be", "C", "Be", "Be", "Si", "Si", "Si", "Si", "C", "C", "C", "C", "Si", "Si", "Si", "Si", "C", "C", "C", "C", "Si", "Si", "Si", "Si", "C", "C", "C", "C", "Si", "Si", "Si", "Si", "C", "C", "C", "C", "Si", "Si", "Si", "Si", "C", "C", "C", "C", "Si", "Si", "Si", "Si", "C", "C", "C", "C", "Si", "Si", "Si", "Si", "C", "C", "C", "C", "Si", "Si", "Si", "Si", "C", "C", "C", "C", "Si", "Si", "Si", "Si", "C", "C", "C", "C", "Be", "Be", "Be", "Be", "Be", "Be", "Be", "Be", "Be", "Be", "Be", "Be", "Be", "Be", "Be", "Be", "Be", "Be", "Be", "Be", "Be", "Be", "Be", "Be", "Be", "Be", "Be", "Be", "Be", "Be", "Be", "Be", "Be", "Be", "Be", "Be", "Be", "Be", "Be", "Be", "Be", "Be", "Be", "Be", "Be", "Be", "Be"], "cartesian_positions_angstrom": [[2.66, 1.318, -15.35], [7.501, 5.047, -15.35], [5.229, 4.315, -15.358], [3.073, 3.562, -15.219], [4.859, 1.994, -15.256], [6.975, 2.811, -15.256], [0.48, 0.557, -15.252], [6.151, 5.328, -13.797], [6.152, 1.776, -13.145], [8.138, 4.183, -13.118], [4.163, 4.178, -13.124], [3.075, 2.302, -13.128], [7.636, 2.637, -12.321], [4.664, 2.628, -12.322], [6.158, 0.062, -12.322], [6.148, 3.578, -12.284], [3.078, -0.004, -12.16], [1.569, 0.877, -12.295], [4.59, 0.87, -12.288], [4.599, 2.666, -10.424], [1.55, 2.673, -10.423], [3.082, 5.312, -10.424], [6.152, 5.326, -10.325], [4.625, 0.889, -9.756], [1.532, 0.894, -9.755], [6.15, 3.539, -9.756], [3.077, 3.551, -9.778], [3.077, 3.551, -7.884], [1.534, 0.891, -7.866], [6.151, 3.544, -7.867], [4.62, 0.889, -7.867], [7.691, 4.437, -7.252], [3.078, 1.776, -7.252], [4.613, 4.438, -7.251], [6.152, 1.775, -7.239], [3.077, 1.776, -5.354], [4.613, 4.439, -5.354], [6.152, 1.775, -5.347], [7.69, 4.438, -5.354], [4.613, 0.887, -4.723], [6.152, 3.552, -4.723], [1.539, 0.887, -4.723], [3.076, 3.551, -4.724], [4.614, 0.888, -2.832], [6.152, 3.552, -2.832], [1.538, 0.888, -2.832], [3.076, 3.552, -2.832], [0.0, 0.0, -2.209], [7.69, 2.664, -2.209], [6.152, 5.327, -2.209], [4.614, 2.664, -2.209], [0.0, 0.0, -0.315], [7.69, 2.664, -0.315], [6.152, 5.327, -0.315], [4.614, 2.664, -0.315], [4.614, 0.888, 0.315], [6.152, 3.552, 0.315], [1.538, 0.888, 0.315], [3.076, 3.552, 0.315], [4.614, 0.888, 2.203], [6.152, 3.552, 2.203], [1.538, 0.888, 2.203], [3.076, 3.552, 2.203], [3.076, 1.776, 2.826], [4.614, 4.44, 2.826], [6.152, 1.776, 2.826], [7.69, 4.44, 2.826], [3.075, 1.775, 4.722], [4.615, 4.44, 4.722], [6.152, 1.776, 4.73], [7.689, 4.44, 4.722], [4.61, 0.886, 5.354], [6.153, 3.556, 5.354], [1.541, 0.885, 5.354], [3.076, 3.551, 5.343], [3.076, 3.551, 7.23], [4.607, 0.887, 7.25], [6.154, 3.558, 7.25], [1.542, 0.882, 7.25], [4.616, 2.667, 7.849], [6.147, 0.0, 7.85], [1.54, 2.66, 7.85], [3.076, -0.0, 7.91], [4.589, 2.688, 9.735], [1.572, 2.672, 9.738], [3.067, 5.293, 9.736], [3.075, 0.0, 9.855], [3.077, 3.551, 10.348], [6.164, 3.489, 10.413], [1.477, 0.908, 10.415], [4.661, 0.93, 10.414], [6.146, 1.769, 11.529], [3.094, 3.548, 12.046], [1.88, 0.505, 12.093], [6.306, 4.038, 12.089], [4.106, 0.793, 12.092], [6.155, 5.32, 13.734], [3.439, 2.242, 13.761], [4.017, 4.523, 13.761], [7.905, 3.865, 13.76], [5.624, 2.92, 13.791], [1.255, 1.636, 13.802], [5.406, 0.734, 13.795], [2.18, 2.545, 15.576], [4.375, 3.276, 15.577], [6.573, 4.054, 15.58], [1.756, 0.25, 15.582], [8.792, 4.808, 15.576], [3.945, 0.998, 15.581], [6.141, 1.767, 15.58], [7.899, 3.796, 17.372], [3.949, 4.556, 17.372], [6.143, 5.316, 17.361], [1.312, 1.517, 17.366], [5.269, 0.744, 17.366], [3.503, 2.269, 17.372], [5.698, 3.031, 17.365], [2.185, 2.528, 19.152], [4.381, 3.286, 19.154], [6.581, 4.045, 19.155], [1.743, 0.244, 19.156], [8.778, 4.807, 19.153], [3.945, 1.006, 19.156], [6.141, 1.766, 19.145], [7.898, 3.79, 20.943], [3.944, 4.556, 20.944], [6.142, 5.314, 20.945], [1.31, 1.512, 20.934], [5.267, 0.745, 20.932], [3.51, 2.27, 20.943], [5.698, 3.03, 20.934], [2.189, 2.529, 22.733], [4.379, 3.285, 22.735], [6.609, 4.049, 22.734], [1.734, 0.215, 22.735], [8.781, 4.803, 22.733], [3.926, 1.024, 22.733], [6.141, 1.766, 22.688]]}}, {"contact_face": "(0001)", "contact_strains_percent": [-0.3, -0.3], "area_angstrom2": 57.4, "formula": "C64Be98Si63", "electron_barrier_eV": 3.11, "hole_barrier_eV": 0.02, "interface_energy_J_per_m2": 2.07, "rough_electron_barrier_at_the_opposite_face_eV": 1.16, "k_mesh": [4, 4, 1], "largest_force_eV_per_angstrom": 0.094, "relaxation_settled": true, "thickest_mixed_layer_angstrom": 0.9, "contact_atoms": 98, "contact_atoms_over_3.6_angstrom_from_the_semiconductors": 66, "structure_from_the_learned_potential": {"lattice_angstrom": [[6.152, 5.327, 0.0], [-7.689, 2.664, 0.0], [0.371, 2.097, 37.362]], "species": ["Be", "Be", "Be", "Be", "Be", "Be", "Be", "Be", "Be", "Be", "Be", "Be", "Be", "Be", "Be", "Be", "Be", "Be", "Be", "Be", "Be", "Be", "Be", "Be", "Be", "Be", "Si", "Si", "Si", "Si", "Si", "Si", "Si", "C", "C", "C", "C", "C", "C", "C", "Si", "Si", "Si", "Si", "Si", "Si", "Si", "C", "C", "C", "C", "C", "C", "C", "Si", "Si", "Si", "Si", "Si", "Si", "Si", "C", "C", "C", "C", "C", "C", "C", "Si", "Si", "Si", "Si", "Si", "Si", "Si", "C", "C", "C", "C", "C", "C", "C", "Si", "Si", "Si", "Si", "Si", "Si", "Si", "C", "C", "C", "C", "C", "C", "C", "Si", "Si", "Si", "Si", "Si", "Si", "Si", "C", "C", "C", "C", "C", "C", "C", "Si", "Si", "Si", "Si", "Si", "Si", "Si", "C", "C", "C", "C", "C", "C", "C", "Si", "Si", "Si", "Si", "Si", "Si", "Si", "C", "C", "C", "C", "C", "C", "C", "Si", "Si", "Si", "Si", "Si", "Si", "Si", "C", "C", "C", "C", "C", "C", "C", "Be", "Be", "Be", "Be", "Be", "Be", "Be", "C", "Be", "Be", "Be", "Be", "Be", "Be", "Be", "Be", "Be", "Be", "Be", "Be", "Be", "Be", "Be", "Be", "Be", "Be", "Be", "Be", "Be", "Be", "Be", "Be", "Be", "Be", "Be", "Be", "Be", "Be", "Be", "Be", "Be", "Be", "Be", "Be", "Be", "Be", "Be", "Be", "Be", "Be", "Be", "Be", "Be", "Be", "Be", "Be", "Be", "Be", "Be", "Be", "Be", "Be", "Be", "Be", "Be", "Be", "Be", "Be", "Be", "Be", "Be", "Be", "Be"], "cartesian_positions_angstrom": [[2.717, 4.993, -14.489], [0.464, 5.2, -14.494], [1.41, 3.146, -14.491], [-0.821, 3.354, -14.448], [-4.39, 1.7, -14.444], [-0.49, 7.248, -14.44], [4.969, 4.796, -14.438], [-4.038, 5.619, -14.444], [0.114, 1.295, -14.439], [-1.781, 5.418, -14.434], [-5.346, 3.755, -14.431], [-2.122, 1.5, -14.43], [-3.083, 3.558, -14.418], [1.53, 4.447, -12.732], [-0.696, 4.68, -12.679], [2.846, 6.259, -12.674], [-1.988, 2.808, -12.67], [2.441, 2.4, -12.676], [-2.978, 4.882, -12.671], [-4.281, 2.986, -12.669], [3.765, 4.259, -12.652], [0.25, 2.606, -12.654], [0.576, 6.473, -12.654], [-1.676, 6.728, -12.591], [-6.531, 3.189, -12.587], [-1.043, 0.758, -12.585], [1.538, 2.661, -10.424], [-0.003, 5.334, -10.424], [3.082, 5.333, -10.422], [-1.533, 2.668, -10.413], [-4.614, 2.661, -10.412], [-3.079, 5.333, -10.412], [-1.537, 7.993, -10.388], [3.075, 3.557, -9.777], [1.537, 6.216, -9.776], [0.003, 3.555, -9.779], [-3.076, 3.554, -9.758], [-1.54, 6.219, -9.768], [-6.151, 3.551, -9.767], [-1.534, 0.892, -9.767], [1.539, 6.216, -7.874], [3.074, 3.556, -7.874], [0.003, 3.556, -7.875], [-3.075, 3.554, -7.869], [-1.536, 6.218, -7.869], [-6.151, 3.554, -7.869], [-1.537, 0.89, -7.868], [-4.615, 4.444, -7.253], [-1.536, 4.442, -7.253], [0.0, 1.78, -7.254], [-3.076, 1.777, -7.253], [1.538, 4.442, -7.253], [4.613, 4.441, -7.254], [0.002, 7.105, -7.253], [0.001, 1.779, -5.354], [1.539, 4.441, -5.354], [-4.613, 4.443, -5.354], [4.615, 4.442, -5.354], [-3.075, 1.777, -5.354], [-1.536, 4.442, -5.354], [0.002, 7.106, -5.354], [-6.152, 3.554, -4.723], [3.077, 3.554, -4.722], [-3.075, 3.554, -4.723], [-1.537, 6.218, -4.723], [-1.537, 0.89, -4.722], [0.001, 3.554, -4.722], [1.539, 6.217, -4.722], [-6.152, 3.552, -2.832], [3.076, 3.552, -2.832], [-3.076, 3.552, -2.832], [-1.538, 6.215, -2.832], [-1.538, 0.888, -2.832], [0.0, 3.552, -2.832], [1.538, 6.215, -2.832], [-4.614, 2.664, -2.209], [-3.076, 5.327, -2.209], [-1.538, 2.664, -2.209], [0.0, 5.327, -2.209], [0.0, 0.0, -2.209], [1.538, 2.664, -2.209], [3.076, 5.327, -2.209], [-4.614, 2.664, -0.315], [-3.076, 5.327, -0.315], [-1.538, 2.664, -0.315], [0.0, 5.327, -0.315], [0.0, 0.0, -0.315], [1.538, 2.664, -0.315], [3.076, 5.327, -0.315], [-6.152, 3.552, 0.315], [3.076, 3.552, 0.315], [-3.076, 3.552, 0.315], [-1.538, 6.215, 0.315], [-1.538, 0.888, 0.315], [0.0, 3.552, 0.315], [1.538, 6.215, 0.315], [-6.152, 3.552, 2.203], [3.076, 3.552, 2.203], [-3.076, 3.552, 2.203], [-1.538, 6.215, 2.203], [-1.538, 0.888, 2.203], [0.0, 3.552, 2.203], [1.538, 6.215, 2.203], [0.0, 1.776, 2.826], [1.538, 4.44, 2.826], [-4.614, 4.44, 2.826], [4.614, 4.44, 2.826], [-3.076, 1.776, 2.826], [-1.538, 4.44, 2.826], [0.0, 7.103, 2.826], [-0.001, 1.774, 4.728], [1.538, 4.44, 4.728], [-4.613, 4.439, 4.728], [4.614, 4.439, 4.729], [-3.076, 1.775, 4.731], [-1.538, 4.438, 4.729], [-0.0, 7.103, 4.729], [-6.151, 3.552, 5.351], [3.075, 3.551, 5.351], [-3.076, 3.551, 5.354], [-1.538, 6.214, 5.352], [-1.538, 0.886, 5.354], [0.0, 3.55, 5.351], [1.536, 6.214, 5.354], [3.075, 3.549, 7.255], [-0.001, 3.549, 7.255], [-6.152, 3.548, 7.254], [-1.539, 6.213, 7.256], [-3.076, 3.551, 7.261], [1.535, 6.211, 7.261], [-1.537, 0.884, 7.261], [-1.536, 2.662, 7.863], [3.075, 5.322, 7.864], [-4.617, 2.662, 7.864], [-3.078, 5.33, 7.866], [1.537, 2.66, 7.867], [-0.005, 5.321, 7.865], [-7.685, 2.659, 7.865], [-1.537, 2.661, 9.784], [3.074, 5.322, 9.784], [-4.615, 2.661, 9.785], [1.537, 2.66, 9.787], [-3.078, 5.325, 9.788], [-0.001, 5.323, 9.787], [-7.689, 2.66, 9.788], [-3.076, 3.563, 10.358], [-1.526, 0.877, 10.356], [1.525, 6.205, 10.359], [-1.538, 6.212, 10.373], [3.074, 3.545, 10.392], [0.003, 3.549, 10.392], [-6.155, 3.55, 10.392], [-1.727, 1.003, 12.032], [-3.087, 3.328, 12.035], [1.737, 6.316, 12.036], [-1.539, 6.209, 12.048], [3.025, 3.424, 12.085], [0.124, 3.566, 12.086], [-6.229, 3.648, 12.086], [-3.07, 1.773, 12.86], [1.545, 2.661, 13.813], [-0.345, 6.791, 13.866], [-1.621, 4.902, 13.871], [-2.619, 6.95, 13.873], [0.632, 4.742, 13.912], [-3.883, 5.077, 13.914], [0.202, 0.829, 13.916], [-5.25, 3.302, 14.001], [2.85, 4.444, 14.003], [-0.651, 2.899, 14.005], [-2.025, 1.025, 14.072], [-2.942, 3.051, 14.073], [1.913, 6.569, 14.073], [0.515, 3.429, 15.762], [1.808, 5.24, 15.76], [-0.457, 5.457, 15.726], [-2.716, 5.657, 15.727], [2.732, 3.167, 15.762], [-3.067, 1.77, 15.877], [-5.331, 1.978, 15.752], [-1.412, 7.514, 15.726], [4.037, 5.033, 15.752], [-1.755, 3.627, 15.754], [-4.036, 3.805, 15.761], [1.397, 1.378, 15.762], [-0.818, 1.592, 15.761], [1.547, 2.656, 17.539], [2.852, 4.497, 17.552], [0.601, 4.709, 17.546], [-1.644, 4.914, 17.54], [-3.892, 5.113, 17.548], [-1.999, 1.015, 17.573], [1.898, 6.548, 17.57], [-0.351, 6.754, 17.537], [-2.591, 6.955, 17.539], [-0.7, 2.865, 17.554], [-2.948, 3.07, 17.574], [-5.2, 3.269, 17.551], [0.243, 0.811, 17.548], [0.485, 3.404, 19.334], [1.786, 5.247, 19.33], [-0.462, 5.454, 19.329], [-2.711, 5.658, 19.331], [2.73, 3.198, 19.334], [-3.066, 1.765, 19.349], [-5.316, 1.969, 19.328], [-1.41, 7.503, 19.331], [4.034, 5.043, 19.334], [-1.764, 3.611, 19.337], [-4.015, 3.813, 19.336], [1.428, 1.356, 19.333], [-0.817, 1.563, 19.338], [1.548, 2.653, 21.127], [2.854, 4.492, 21.116], [0.596, 4.698, 21.117], [-1.652, 4.908, 21.115], [-3.892, 5.115, 21.117], [-1.996, 1.01, 21.124], [1.901, 6.544, 21.112], [-0.352, 6.747, 21.112], [-2.592, 6.95, 21.116], [-0.702, 2.858, 21.13], [-2.948, 3.07, 21.121], [-5.197, 3.272, 21.117], [0.246, 0.807, 21.128]]}, "structure_relaxed_in_r2scan": {"lattice_angstrom": [[6.152, 5.327, 0.0], [-7.689, 2.664, 0.0], [0.37, 2.107, 37.41]], "species": ["Be", "Be", "Be", "Be", "Be", "Be", "Be", "Be", "Be", "Be", "Be", "Be", "Be", "Be", "Be", "Be", "Be", "Be", "Be", "Be", "Be", "Be", "Be", "Be", "Be", "Be", "Si", "Si", "Si", "Si", "Si", "Si", "Si", "C", "C", "C", "C", "C", "C", "C", "Si", "Si", "Si", "Si", "Si", "Si", "Si", "C", "C", "C", "C", "C", "C", "C", "Si", "Si", "Si", "Si", "Si", "Si", "Si", "C", "C", "C", "C", "C", "C", "C", "Si", "Si", "Si", "Si", "Si", "Si", "Si", "C", "C", "C", "C", "C", "C", "C", "Si", "Si", "Si", "Si", "Si", "Si", "Si", "C", "C", "C", "C", "C", "C", "C", "Si", "Si", "Si", "Si", "Si", "Si", "Si", "C", "C", "C", "C", "C", "C", "C", "Si", "Si", "Si", "Si", "Si", "Si", "Si", "C", "C", "C", "C", "C", "C", "C", "Si", "Si", "Si", "Si", "Si", "Si", "Si", "C", "C", "C", "C", "C", "C", "C", "Si", "Si", "Si", "Si", "Si", "Si", "Si", "C", "C", "C", "C", "C", "C", "C", "Be", "Be", "Be", "Be", "Be", "Be", "Be", "C", "Be", "Be", "Be", "Be", "Be", "Be", "Be", "Be", "Be", "Be", "Be", "Be", "Be", "Be", "Be", "Be", "Be", "Be", "Be", "Be", "Be", "Be", "Be", "Be", "Be", "Be", "Be", "Be", "Be", "Be", "Be", "Be", "Be", "Be", "Be", "Be", "Be", "Be", "Be", "Be", "Be", "Be", "Be", "Be", "Be", "Be", "Be", "Be", "Be", "Be", "Be", "Be", "Be", "Be", "Be", "Be", "Be", "Be", "Be", "Be", "Be", "Be", "Be", "Be", "Be"], "cartesian_positions_angstrom": [[2.708, 4.995, -14.493], [0.453, 5.191, -14.499], [1.413, 3.141, -14.504], [-0.824, 3.35, -14.477], [-4.402, 1.699, -14.466], [-0.504, 7.244, -14.472], [4.958, 4.804, -14.474], [-4.041, 5.615, -14.464], [0.115, 1.294, -14.486], [-1.791, 5.414, -14.46], [-5.35, 3.749, -14.466], [-2.124, 1.507, -14.477], [-3.088, 3.552, -14.456], [1.538, 4.442, -12.751], [-0.714, 4.682, -12.688], [2.866, 6.274, -12.678], [-1.976, 2.807, -12.658], [2.456, 2.376, -12.674], [-2.978, 4.884, -12.659], [-4.283, 2.977, -12.664], [3.782, 4.276, -12.677], [0.271, 2.582, -12.686], [0.552, 6.473, -12.704], [-1.684, 6.74, -12.687], [-6.538, 3.176, -12.681], [-1.023, 0.758, -12.671], [1.543, 2.665, -10.403], [-0.004, 5.33, -10.406], [3.078, 5.338, -10.404], [-1.546, 2.672, -10.414], [-4.604, 2.675, -10.417], [-3.077, 5.321, -10.414], [-1.537, 7.995, -10.389], [3.08, 3.561, -9.771], [1.533, 6.221, -9.775], [0.003, 3.552, -9.774], [-3.075, 3.556, -9.741], [-1.54, 6.22, -9.767], [-6.149, 3.554, -9.765], [-1.535, 0.895, -9.763], [1.536, 6.217, -7.867], [3.077, 3.557, -7.865], [0.002, 3.553, -7.866], [-3.075, 3.554, -7.858], [-1.537, 6.219, -7.862], [-6.152, 3.553, -7.862], [-1.535, 0.89, -7.862], [-4.615, 4.444, -7.254], [-1.534, 4.443, -7.254], [0.001, 1.778, -7.253], [-3.076, 1.775, -7.254], [1.539, 4.442, -7.256], [4.615, 4.442, -7.253], [0.0, 7.106, -7.253], [0.001, 1.778, -5.348], [1.538, 4.441, -5.349], [-4.615, 4.442, -5.348], [4.613, 4.441, -5.348], [-3.076, 1.776, -5.349], [-1.536, 4.441, -5.348], [0.001, 7.104, -5.348], [-6.151, 3.552, -4.73], [3.076, 3.554, -4.73], [-3.076, 3.552, -4.732], [-1.538, 6.216, -4.73], [-1.537, 0.889, -4.731], [0.001, 3.553, -4.73], [1.538, 6.215, -4.73], [-6.152, 3.552, -2.832], [3.076, 3.552, -2.832], [-3.076, 3.552, -2.832], [-1.538, 6.215, -2.832], [-1.538, 0.888, -2.832], [0.0, 3.552, -2.832], [1.538, 6.215, -2.832], [-4.614, 2.664, -2.209], [-3.076, 5.327, -2.209], [-1.538, 2.664, -2.209], [0.0, 5.327, -2.209], [0.0, 0.0, -2.209], [1.538, 2.664, -2.209], [3.076, 5.327, -2.209], [-4.614, 2.664, -0.315], [-3.076, 5.327, -0.315], [-1.538, 2.664, -0.315], [0.0, 5.327, -0.315], [0.0, 0.0, -0.315], [1.538, 2.664, -0.315], [3.076, 5.327, -0.315], [-6.152, 3.552, 0.315], [3.076, 3.552, 0.315], [-3.076, 3.552, 0.315], [-1.538, 6.215, 0.315], [-1.538, 0.888, 0.315], [0.0, 3.552, 0.315], [1.538, 6.215, 0.315], [-6.152, 3.552, 2.203], [3.076, 3.552, 2.203], [-3.076, 3.552, 2.203], [-1.538, 6.215, 2.203], [-1.538, 0.888, 2.203], [0.0, 3.552, 2.203], [1.538, 6.215, 2.203], [0.0, 1.776, 2.826], [1.538, 4.44, 2.826], [-4.614, 4.44, 2.826], [4.614, 4.44, 2.826], [-3.076, 1.776, 2.826], [-1.538, 4.44, 2.826], [0.0, 7.103, 2.826], [-0.0, 1.775, 4.727], [1.538, 4.439, 4.727], [-4.614, 4.438, 4.727], [4.613, 4.438, 4.728], [-3.076, 1.774, 4.728], [-1.537, 4.439, 4.728], [-0.0, 7.103, 4.728], [-6.152, 3.553, 5.348], [3.075, 3.55, 5.348], [-3.075, 3.552, 5.349], [-1.538, 6.215, 5.348], [-1.537, 0.887, 5.349], [0.002, 3.551, 5.348], [1.537, 6.215, 5.35], [3.075, 3.546, 7.244], [0.003, 3.549, 7.245], [-6.153, 3.55, 7.245], [-1.538, 6.212, 7.246], [-3.077, 3.552, 7.247], [1.535, 6.21, 7.248], [-1.534, 0.883, 7.247], [-1.534, 2.665, 7.854], [3.077, 5.321, 7.854], [-4.617, 2.663, 7.856], [-3.077, 5.331, 7.862], [1.539, 2.662, 7.873], [-0.003, 5.321, 7.862], [-7.683, 2.66, 7.862], [-1.535, 2.666, 9.757], [3.079, 5.322, 9.758], [-4.614, 2.662, 9.761], [1.54, 2.662, 9.788], [-3.075, 5.328, 9.77], [0.0, 5.324, 9.771], [-7.685, 2.662, 9.77], [-3.076, 3.56, 10.339], [-1.526, 0.883, 10.338], [1.532, 6.205, 10.341], [-1.537, 6.213, 10.372], [3.079, 3.55, 10.396], [0.0, 3.549, 10.395], [-6.151, 3.547, 10.398], [-1.759, 1.056, 11.979], [-3.094, 3.295, 11.989], [1.802, 6.317, 11.984], [-1.548, 6.21, 12.03], [3.132, 3.458, 12.069], [0.058, 3.639, 12.068], [-6.25, 3.552, 12.07], [-3.074, 1.786, 12.849], [1.559, 2.66, 13.868], [-0.352, 6.805, 13.858], [-1.615, 4.893, 13.852], [-2.638, 6.94, 13.863], [0.648, 4.724, 13.913], [-3.895, 5.068, 13.91], [0.204, 0.839, 13.92], [-5.281, 3.31, 14.021], [2.858, 4.415, 14.02], [-0.618, 2.908, 14.016], [-2.01, 1.018, 14.037], [-2.927, 3.063, 14.039], [1.907, 6.562, 14.039], [0.512, 3.435, 15.772], [1.805, 5.239, 15.772], [-0.463, 5.451, 15.732], [-2.726, 5.659, 15.731], [2.729, 3.153, 15.768], [-3.077, 1.773, 15.871], [-5.342, 1.977, 15.758], [-1.427, 7.506, 15.729], [4.034, 5.033, 15.761], [-1.766, 3.627, 15.763], [-4.044, 3.798, 15.771], [1.384, 1.37, 15.771], [-0.834, 1.602, 15.77], [1.552, 2.65, 17.56], [2.855, 4.488, 17.567], [0.604, 4.702, 17.559], [-1.641, 4.911, 17.55], [-3.886, 5.111, 17.554], [-2.001, 1.012, 17.578], [1.9, 6.539, 17.578], [-0.352, 6.755, 17.551], [-2.592, 6.949, 17.554], [-0.697, 2.862, 17.567], [-2.943, 3.065, 17.574], [-5.196, 3.268, 17.566], [0.243, 0.804, 17.562], [0.477, 3.407, 19.35], [1.779, 5.253, 19.348], [-0.471, 5.456, 19.347], [-2.719, 5.661, 19.352], [2.725, 3.201, 19.356], [-3.079, 1.773, 19.369], [-5.323, 1.974, 19.346], [-1.417, 7.506, 19.351], [4.022, 5.046, 19.356], [-1.772, 3.615, 19.35], [-4.023, 3.819, 19.358], [1.418, 1.358, 19.355], [-0.827, 1.569, 19.356], [1.55, 2.644, 21.14], [2.856, 4.489, 21.149], [0.602, 4.694, 21.146], [-1.645, 4.908, 21.148], [-3.888, 5.114, 21.148], [-1.996, 1.015, 21.149], [1.904, 6.546, 21.137], [-0.352, 6.749, 21.135], [-2.59, 6.95, 21.147], [-0.697, 2.857, 21.144], [-2.944, 3.071, 21.146], [-5.198, 3.268, 21.136], [0.244, 0.808, 21.136]]}}, {"contact_face": "(0001)", "contact_strains_percent": [-0.3, -0.3], "area_angstrom2": 57.4, "formula": "C64Be111Si63", "electron_barrier_eV": 3.08, "hole_barrier_eV": 0.06, "interface_energy_J_per_m2": 2.06, "rough_electron_barrier_at_the_opposite_face_eV": 1.37, "k_mesh": [4, 4, 1], "largest_force_eV_per_angstrom": 0.114, "relaxation_settled": true, "thickest_mixed_layer_angstrom": 0.8, "contact_atoms": 111, "contact_atoms_over_3.6_angstrom_from_the_semiconductors": 81, "structure_from_the_learned_potential": {"lattice_angstrom": [[6.152, 5.327, 0.0], [-7.689, 2.664, 0.0], [-1.042, 1.988, 39.129]], "species": ["Be", "Be", "Be", "Be", "Be", "Be", "Be", "Be", "Be", "Be", "Be", "Be", "Be", "Be", "Be", "Be", "Be", "Be", "Be", "Be", "Be", "Be", "Be", "Be", "Be", "Be", "Si", "Si", "Si", "Si", "Si", "Si", "Si", "C", "C", "C", "C", "C", "C", "C", "Si", "Si", "Si", "Si", "Si", "Si", "Si", "C", "C", "C", "C", "C", "C", "C", "Si", "Si", "Si", "Si", "Si", "Si", "Si", "C", "C", "C", "C", "C", "C", "C", "Si", "Si", "Si", "Si", "Si", "Si", "Si", "C", "C", "C", "C", "C", "C", "C", "Si", "Si", "Si", "Si", "Si", "Si", "Si", "C", "C", "C", "C", "C", "C", "C", "Si", "Si", "Si", "Si", "Si", "Si", "Si", "C", "C", "C", "C", "C", "C", "C", "Si", "Si", "Si", "Si", "Si", "Si", "Si", "C", "C", "C", "C", "C", "C", "C", "Si", "Si", "Si", "Si", "Si", "Si", "Si", "C", "C", "C", "C", "C", "C", "C", "Si", "Si", "Si", "Si", "Si", "Si", "Si", "C", "C", "C", "C", "C", "C", "C", "Be", "Be", "Be", "Be", "Be", "Be", "Be", "C", "Be", "Be", "Be", "Be", "Be", "Be", "Be", "Be", "Be", "Be", "Be", "Be", "Be", "Be", "Be", "Be", "Be", "Be", "Be", "Be", "Be", "Be", "Be", "Be", "Be", "Be", "Be", "Be", "Be", "Be", "Be", "Be", "Be", "Be", "Be", "Be", "Be", "Be", "Be", "Be", "Be", "Be", "Be", "Be", "Be", "Be", "Be", "Be", "Be", "Be", "Be", "Be", "Be", "Be", "Be", "Be", "Be", "Be", "Be", "Be", "Be", "Be", "Be", "Be", "Be", "Be", "Be", "Be", "Be", "Be", "Be", "Be", "Be", "Be", "Be", "Be", "Be", "Be"], "cartesian_positions_angstrom": [[2.719, 5.662, -14.47], [-7.192, 2.793, -14.467], [-3.184, 4.821, -14.466], [-1.296, 3.613, -14.44], [0.599, 2.367, -14.439], [4.625, 4.424, -14.443], [0.73, 4.632, -14.438], [-5.205, 3.817, -14.424], [-3.292, 2.586, -14.423], [2.624, 3.396, -14.42], [0.839, 6.873, -14.42], [-1.174, 5.871, -14.418], [-1.419, 1.345, -14.417], [5.381, 5.496, -12.681], [-2.521, 5.899, -12.68], [-4.605, 2.652, -12.677], [3.319, 4.549, -12.682], [1.326, 3.423, -12.668], [-0.747, 2.457, -12.668], [-0.55, 4.735, -12.668], [-4.477, 4.918, -12.631], [-2.704, 1.406, -12.629], [-0.479, 6.952, -12.628], [-2.566, 3.664, -12.575], [1.41, 5.705, -12.573], [1.187, 1.242, -12.573], [-3.084, 5.322, -10.419], [-1.524, 7.99, -10.418], [3.074, 5.341, -10.418], [1.545, 2.664, -10.415], [-1.54, 2.661, -10.415], [0.0, 5.335, -10.414], [-4.613, 2.667, -10.392], [0.001, 3.553, -9.78], [-1.539, 6.218, -9.774], [3.079, 3.555, -9.774], [-1.536, 0.887, -9.774], [-3.072, 3.553, -9.765], [-6.152, 3.557, -9.763], [1.537, 6.216, -9.764], [-0.0, 3.555, -7.876], [-1.537, 0.888, -7.872], [3.077, 3.556, -7.872], [-1.54, 6.218, -7.872], [-3.072, 3.555, -7.868], [-6.154, 3.557, -7.867], [1.537, 6.214, -7.867], [-4.613, 4.442, -7.256], [-3.076, 1.777, -7.256], [-0.002, 7.106, -7.256], [-0.003, 1.78, -7.253], [1.537, 4.439, -7.252], [-1.536, 4.444, -7.252], [4.613, 4.442, -7.251], [-0.0, 1.778, -5.354], [1.537, 4.441, -5.353], [-4.613, 4.442, -5.355], [4.613, 4.442, -5.353], [-3.076, 1.777, -5.355], [-1.537, 4.442, -5.353], [-0.001, 7.105, -5.355], [-6.152, 3.554, -4.724], [3.075, 3.553, -4.723], [-3.076, 3.553, -4.723], [-1.538, 6.217, -4.722], [-1.538, 0.89, -4.722], [-0.0, 3.553, -4.722], [1.537, 6.217, -4.723], [-6.152, 3.552, -2.832], [3.076, 3.552, -2.832], [-3.076, 3.552, -2.832], [-1.538, 6.215, -2.832], [-1.538, 0.888, -2.832], [0.0, 3.552, -2.832], [1.538, 6.215, -2.832], [-4.614, 2.664, -2.209], [-3.076, 5.327, -2.209], [-1.538, 2.664, -2.209], [0.0, 5.327, -2.209], [0.0, 0.0, -2.209], [1.538, 2.664, -2.209], [3.076, 5.327, -2.209], [-4.614, 2.664, -0.315], [-3.076, 5.327, -0.315], [-1.538, 2.664, -0.315], [0.0, 5.327, -0.315], [0.0, 0.0, -0.315], [1.538, 2.664, -0.315], [3.076, 5.327, -0.315], [-6.152, 3.552, 0.315], [3.076, 3.552, 0.315], [-3.076, 3.552, 0.315], [-1.538, 6.215, 0.315], [-1.538, 0.888, 0.315], [0.0, 3.552, 0.315], [1.538, 6.215, 0.315], [-6.152, 3.552, 2.203], [3.076, 3.552, 2.203], [-3.076, 3.552, 2.203], [-1.538, 6.215, 2.203], [-1.538, 0.888, 2.203], [0.0, 3.552, 2.203], [1.538, 6.215, 2.203], [0.0, 1.776, 2.826], [1.538, 4.44, 2.826], [-4.614, 4.44, 2.826], [4.614, 4.44, 2.826], [-3.076, 1.776, 2.826], [-1.538, 4.44, 2.826], [0.0, 7.103, 2.826], [-0.002, 1.775, 4.729], [1.537, 4.438, 4.728], [-4.614, 4.44, 4.728], [4.614, 4.439, 4.73], [-3.075, 1.775, 4.729], [-1.538, 4.44, 4.731], [0.001, 7.103, 4.729], [-6.153, 3.552, 5.349], [3.074, 3.552, 5.353], [-3.077, 3.551, 5.35], [-1.536, 6.217, 5.355], [-1.539, 0.885, 5.355], [-0.001, 3.55, 5.353], [1.54, 6.212, 5.351], [-6.155, 3.55, 7.252], [1.539, 6.209, 7.254], [3.072, 3.551, 7.258], [-3.079, 3.548, 7.255], [0.0, 3.546, 7.26], [-1.536, 0.884, 7.262], [-1.535, 6.219, 7.263], [-3.079, 5.328, 7.849], [-4.623, 2.656, 7.85], [-1.54, 2.658, 7.86], [0.003, 5.323, 7.861], [1.54, 2.657, 7.871], [0.004, 0.006, 7.878], [3.077, 5.325, 7.88], [-3.08, 5.325, 9.762], [-4.621, 2.658, 9.764], [0.002, 5.322, 9.781], [-1.545, 2.661, 9.779], [1.532, 2.656, 9.798], [3.078, 5.324, 9.808], [-7.676, 2.668, 9.813], [-3.1, 3.541, 10.318], [-1.537, 6.223, 10.343], [0.001, 3.541, 10.365], [3.074, 3.546, 10.388], [1.538, 6.214, 10.39], [-1.533, 0.887, 10.401], [-6.134, 3.549, 10.417], [-1.588, 5.927, 11.998], [-3.044, 3.695, 12.013], [-0.3, 3.677, 12.03], [2.961, 3.411, 12.07], [1.587, 6.337, 12.079], [-1.462, 0.858, 12.082], [-5.832, 3.593, 12.114], [-1.683, 4.412, 12.814], [-4.455, 4.604, 13.827], [1.429, 3.115, 13.848], [-4.469, 2.379, 13.848], [-0.224, 6.696, 13.9], [5.507, 5.164, 13.915], [-0.539, 2.012, 13.929], [-2.573, 1.086, 13.931], [-2.341, 5.6, 13.951], [-2.408, 3.33, 13.99], [1.582, 5.385, 13.987], [-0.404, 4.383, 14.008], [3.458, 4.184, 13.992], [-6.379, 3.546, 14.125], [2.047, 1.998, 15.755], [0.024, 0.928, 15.779], [4.177, 5.248, 15.742], [2.154, 4.229, 15.747], [0.147, 3.179, 15.739], [-1.854, 2.186, 15.743], [2.291, 6.499, 15.741], [0.273, 5.463, 15.752], [-1.732, 4.437, 15.842], [-3.755, 3.436, 15.715], [-5.732, 2.387, 15.77], [-1.594, 6.681, 15.733], [-3.617, 5.657, 15.738], [-4.338, 4.573, 17.529], [-6.35, 3.547, 17.555], [5.479, 5.177, 17.545], [3.465, 4.16, 17.54], [1.452, 3.139, 17.538], [-0.556, 2.11, 17.546], [-2.561, 1.084, 17.538], [1.579, 5.395, 17.543], [-0.433, 4.367, 17.56], [-2.445, 3.34, 17.556], [-4.45, 2.321, 17.534], [-0.314, 6.621, 17.543], [-2.328, 5.597, 17.558], [2.048, 1.975, 19.328], [0.038, 0.948, 19.334], [4.177, 5.253, 19.327], [2.166, 4.23, 19.327], [0.155, 3.203, 19.327], [-1.856, 2.179, 19.327], [2.286, 6.482, 19.324], [0.276, 5.458, 19.33], [-1.737, 4.434, 19.343], [-3.749, 3.411, 19.32], [-5.758, 2.386, 19.331], [-1.617, 6.687, 19.327], [-3.631, 5.664, 19.326], [-4.341, 4.57, 21.111], [-6.351, 3.546, 21.116], [5.478, 5.185, 21.113], [3.466, 4.159, 21.107], [1.456, 3.135, 21.113], [-0.555, 2.112, 21.109], [-2.567, 1.086, 21.109], [1.575, 5.39, 21.112], [-0.438, 4.365, 21.116], [-2.449, 3.34, 21.116], [-4.46, 2.316, 21.106], [-0.319, 6.618, 21.112], [-2.33, 5.596, 21.116], [2.046, 1.974, 22.892], [0.035, 0.95, 22.9], [4.178, 5.254, 22.891], [2.164, 4.227, 22.897], [0.155, 3.203, 22.904], [-1.861, 2.181, 22.891], [2.282, 6.478, 22.89], [0.271, 5.46, 22.897], [-1.738, 4.432, 22.899], [-3.752, 3.408, 22.897], [-5.763, 2.386, 22.904], [-1.623, 6.685, 22.898], [-3.634, 5.66, 22.903]]}, "structure_relaxed_in_r2scan": {"lattice_angstrom": [[6.152, 5.327, 0.0], [-7.689, 2.664, 0.0], [-1.039, 1.982, 39.175]], "species": ["Be", "Be", "Be", "Be", "Be", "Be", "Be", "Be", "Be", "Be", "Be", "Be", "Be", "Be", "Be", "Be", "Be", "Be", "Be", "Be", "Be", "Be", "Be", "Be", "Be", "Be", "Si", "Si", "Si", "Si", "Si", "Si", "Si", "C", "C", "C", "C", "C", "C", "C", "Si", "Si", "Si", "Si", "Si", "Si", "Si", "C", "C", "C", "C", "C", "C", "C", "Si", "Si", "Si", "Si", "Si", "Si", "Si", "C", "C", "C", "C", "C", "C", "C", "Si", "Si", "Si", "Si", "Si", "Si", "Si", "C", "C", "C", "C", "C", "C", "C", "Si", "Si", "Si", "Si", "Si", "Si", "Si", "C", "C", "C", "C", "C", "C", "C", "Si", "Si", "Si", "Si", "Si", "Si", "Si", "C", "C", "C", "C", "C", "C", "C", "Si", "Si", "Si", "Si", "Si", "Si", "Si", "C", "C", "C", "C", "C", "C", "C", "Si", "Si", "Si", "Si", "Si", "Si", "Si", "C", "C", "C", "C", "C", "C", "C", "Si", "Si", "Si", "Si", "Si", "Si", "Si", "C", "C", "C", "C", "C", "C", "C", "Be", "Be", "Be", "Be", "Be", "Be", "Be", "C", "Be", "Be", "Be", "Be", "Be", "Be", "Be", "Be", "Be", "Be", "Be", "Be", "Be", "Be", "Be", "Be", "Be", "Be", "Be", "Be", "Be", "Be", "Be", "Be", "Be", "Be", "Be", "Be", "Be", "Be", "Be", "Be", "Be", "Be", "Be", "Be", "Be", "Be", "Be", "Be", "Be", "Be", "Be", "Be", "Be", "Be", "Be", "Be", "Be", "Be", "Be", "Be", "Be", "Be", "Be", "Be", "Be", "Be", "Be", "Be", "Be", "Be", "Be", "Be", "Be", "Be", "Be", "Be", "Be", "Be", "Be", "Be", "Be", "Be", "Be", "Be", "Be", "Be"], "cartesian_positions_angstrom": [[2.728, 5.659, -14.479], [-7.203, 2.788, -14.481], [-3.182, 4.831, -14.482], [-1.3, 3.605, -14.463], [0.609, 2.372, -14.464], [4.623, 4.42, -14.468], [0.724, 4.634, -14.47], [-5.2, 3.816, -14.459], [-3.295, 2.581, -14.461], [2.611, 3.401, -14.45], [0.834, 6.879, -14.452], [-1.175, 5.868, -14.454], [-1.414, 1.351, -14.448], [5.397, 5.499, -12.678], [-2.514, 5.897, -12.677], [-4.594, 2.654, -12.678], [3.333, 4.554, -12.68], [1.332, 3.425, -12.671], [-0.735, 2.456, -12.673], [-0.534, 4.745, -12.665], [-4.462, 4.919, -12.672], [-2.702, 1.406, -12.661], [-0.471, 6.964, -12.672], [-2.549, 3.671, -12.653], [1.423, 5.699, -12.65], [1.195, 1.245, -12.652], [-3.076, 5.332, -10.404], [-1.54, 7.989, -10.403], [3.077, 5.329, -10.404], [1.538, 2.673, -10.408], [-1.533, 2.66, -10.409], [-0.008, 5.323, -10.408], [-4.616, 2.665, -10.42], [-0.002, 3.55, -9.756], [-1.538, 6.218, -9.757], [3.077, 3.552, -9.76], [-1.541, 0.888, -9.759], [-3.074, 3.554, -9.774], [-6.156, 3.556, -9.772], [1.535, 6.212, -9.773], [-0.002, 3.551, -7.859], [-1.539, 0.887, -7.86], [3.075, 3.553, -7.86], [-1.541, 6.216, -7.859], [-3.074, 3.553, -7.87], [-6.156, 3.555, -7.87], [1.535, 6.213, -7.87], [-4.615, 4.439, -7.257], [-3.079, 1.776, -7.256], [-0.0, 7.105, -7.256], [-0.002, 1.775, -7.249], [1.536, 4.44, -7.25], [-1.54, 4.44, -7.25], [4.612, 4.44, -7.247], [-0.001, 1.776, -5.348], [1.537, 4.439, -5.348], [-4.614, 4.44, -5.351], [4.613, 4.44, -5.346], [-3.078, 1.776, -5.351], [-1.539, 4.44, -5.348], [-0.001, 7.104, -5.351], [-6.152, 3.552, -4.729], [3.075, 3.551, -4.728], [-3.077, 3.552, -4.73], [-1.538, 6.216, -4.728], [-1.54, 0.888, -4.728], [-0.001, 3.552, -4.728], [1.537, 6.215, -4.73], [-6.152, 3.552, -2.832], [3.076, 3.552, -2.832], [-3.076, 3.552, -2.832], [-1.538, 6.215, -2.832], [-1.538, 0.888, -2.832], [0.0, 3.552, -2.832], [1.538, 6.215, -2.832], [-4.614, 2.664, -2.209], [-3.076, 5.327, -2.209], [-1.538, 2.664, -2.209], [0.0, 5.327, -2.209], [0.0, 0.0, -2.209], [1.538, 2.664, -2.209], [3.076, 5.327, -2.209], [-4.614, 2.664, -0.315], [-3.076, 5.327, -0.315], [-1.538, 2.664, -0.315], [0.0, 5.327, -0.315], [0.0, 0.0, -0.315], [1.538, 2.664, -0.315], [3.076, 5.327, -0.315], [-6.152, 3.552, 0.315], [3.076, 3.552, 0.315], [-3.076, 3.552, 0.315], [-1.538, 6.215, 0.315], [-1.538, 0.888, 0.315], [0.0, 3.552, 0.315], [1.538, 6.215, 0.315], [-6.152, 3.552, 2.203], [3.076, 3.552, 2.203], [-3.076, 3.552, 2.203], [-1.538, 6.215, 2.203], [-1.538, 0.888, 2.203], [0.0, 3.552, 2.203], [1.538, 6.215, 2.203], [0.0, 1.776, 2.826], [1.538, 4.44, 2.826], [-4.614, 4.44, 2.826], [4.614, 4.44, 2.826], [-3.076, 1.776, 2.826], [-1.538, 4.44, 2.826], [0.0, 7.103, 2.826], [-0.005, 1.774, 4.726], [1.534, 4.438, 4.725], [-4.618, 4.439, 4.726], [4.61, 4.437, 4.727], [-3.079, 1.773, 4.726], [-1.541, 4.438, 4.728], [-0.002, 7.102, 4.727], [-6.156, 3.552, 5.348], [3.07, 3.552, 5.351], [-3.08, 3.55, 5.348], [-1.54, 6.216, 5.351], [-1.542, 0.885, 5.351], [-0.003, 3.55, 5.35], [1.536, 6.213, 5.348], [-6.162, 3.548, 7.244], [1.532, 6.21, 7.244], [3.064, 3.55, 7.248], [-3.088, 3.546, 7.245], [-0.005, 3.544, 7.248], [-1.544, 0.88, 7.249], [-1.542, 6.216, 7.249], [-3.086, 5.33, 7.85], [-4.629, 2.657, 7.853], [-1.547, 2.657, 7.854], [-0.003, 5.323, 7.856], [1.532, 2.656, 7.873], [-0.004, 0.004, 7.872], [3.069, 5.325, 7.876], [-3.09, 5.328, 9.75], [-4.631, 2.661, 9.756], [-0.008, 5.324, 9.762], [-1.551, 2.659, 9.756], [1.52, 2.653, 9.788], [3.066, 5.328, 9.793], [-7.69, 2.663, 9.788], [-3.106, 3.544, 10.312], [-1.548, 6.22, 10.338], [-0.012, 3.542, 10.36], [3.061, 3.544, 10.392], [1.526, 6.218, 10.385], [-1.545, 0.888, 10.393], [-6.152, 3.544, 10.414], [-1.572, 5.919, 11.988], [-2.965, 3.698, 11.968], [-0.353, 3.671, 12.006], [2.895, 3.508, 12.048], [1.514, 6.339, 12.056], [-1.475, 0.818, 12.058], [-6.014, 3.467, 12.1], [-1.688, 4.433, 12.816], [-4.455, 4.615, 13.887], [1.417, 3.106, 13.834], [-4.437, 2.403, 13.842], [-0.19, 6.717, 13.876], [5.546, 5.156, 13.883], [-0.521, 1.992, 13.92], [-2.54, 1.078, 13.923], [-2.347, 5.61, 13.936], [-2.415, 3.32, 13.964], [1.601, 5.411, 13.96], [-0.382, 4.387, 13.976], [3.476, 4.173, 13.968], [-6.36, 3.555, 14.128], [2.054, 2.007, 15.764], [0.041, 0.924, 15.776], [4.209, 5.26, 15.742], [2.17, 4.227, 15.743], [0.152, 3.181, 15.74], [-1.842, 2.195, 15.743], [2.317, 6.499, 15.738], [0.293, 5.473, 15.745], [-1.72, 4.444, 15.82], [-3.732, 3.452, 15.719], [-5.708, 2.388, 15.765], [-1.568, 6.681, 15.728], [-3.598, 5.672, 15.741], [-4.332, 4.575, 17.541], [-6.343, 3.54, 17.562], [5.487, 5.176, 17.545], [3.471, 4.164, 17.543], [1.458, 3.132, 17.544], [-0.545, 2.105, 17.547], [-2.551, 1.077, 17.546], [1.584, 5.394, 17.552], [-0.421, 4.359, 17.56], [-2.435, 3.337, 17.555], [-4.443, 2.318, 17.538], [-0.306, 6.617, 17.542], [-2.321, 5.599, 17.556], [2.058, 1.979, 19.335], [0.049, 0.954, 19.342], [4.189, 5.261, 19.338], [2.178, 4.235, 19.335], [0.166, 3.209, 19.342], [-1.842, 2.188, 19.338], [2.297, 6.486, 19.334], [0.286, 5.466, 19.34], [-1.725, 4.443, 19.351], [-3.736, 3.414, 19.338], [-5.747, 2.388, 19.344], [-1.605, 6.693, 19.34], [-3.615, 5.671, 19.342], [-4.337, 4.568, 21.126], [-6.351, 3.538, 21.135], [5.48, 5.185, 21.129], [3.472, 4.157, 21.121], [1.458, 3.129, 21.13], [-0.551, 2.106, 21.123], [-2.564, 1.079, 21.125], [1.576, 5.386, 21.135], [-0.432, 4.357, 21.131], [-2.443, 3.336, 21.135], [-4.455, 2.313, 21.12], [-0.315, 6.612, 21.124], [-2.329, 5.593, 21.132], [2.054, 1.978, 22.92], [0.045, 0.952, 22.922], [4.182, 5.26, 22.919], [2.172, 4.235, 22.915], [0.161, 3.212, 22.92], [-1.849, 2.184, 22.914], [2.293, 6.487, 22.914], [0.281, 5.461, 22.922], [-1.734, 4.439, 22.919], [-3.739, 3.411, 22.922], [-5.756, 2.387, 22.922], [-1.611, 6.694, 22.923], [-3.62, 5.667, 22.92]]}}], "notes_on_the_results": {"notes": ["at hole barriers under 0.48 eV the Fermi level is inside r²SCAN's own valence band, whose holes may hold the barrier up", "the search could add or remove atoms at the chemical potentials given, as if from a reservoir, and the interface energy includes what that gained; had the two crystals been their only source, with pure elements left over, the same cells would give 2.20 J/m², or less if those elements reacted in turn"]}, "run_times": ["structure search with the learned potential PET-MAD, 3 runs (138 to 238 atoms): 912 to 1,830 s each on 16 vCPUs (AMD EPYC).", "r²SCAN relaxation in our DFT code, 3 runs (138 to 238 atoms): 94 to 284 s each on 16 vCPUs (AMD EPYC, Intel Xeon).", "r²SCAN single point in our DFT code (138 atoms): 1,008 s on 16 vCPUs (Intel Xeon).", "r²SCAN single point in our DFT code, 2 runs (225 to 238 atoms): 171 to 176 s each on 16 vCPUs (AMD EPYC)."]}